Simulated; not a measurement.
{"formula": "BaCoO2", "space_group": "P3_121", "property": "refractive index and optical absorption", "method": {"name": "r²SCAN+U by independent particles, moved to HSE06's gap, without excitons, local fields, phonons or spin–orbit coupling", "program": "dft", "known_error": "We have no test on magnets, and in our tests on 54 other crystals with direct gaps over 1.2 eV, it missed the refractive index measured below the gap by 3% on average."}, "notes": ["In a magnet one shift for all transitions is crude, and those within an ion's own shell, which colour many such crystals, are missing.", "The onsets share the error of HSE06's gap. In our tests on 44 magnetic insulators of 3d metals, HSE06 missed the measured gap, mostly an edge of absorption, by 0.7 eV on average, and was usually too wide.", "The remaining notes are on the crystal's structure and ground state.", "In our tests on oxides, the gap in r²SCAN with a U missed measured ones by 0.5 eV on average, and was about as often too wide as too narrow.", "r²SCAN+U can choose the wrong magnetic order, or give one to a crystal that really has none."], "values": {"refractive_index_at_long_wavelengths": 1.97, "electronic_permittivity": 3.9, "refractive_index_at_589_nm": 2.03, "refractive_index_at_589_nm_by_polarisation": {"across c": 2.03, "along c": 2.04}, "birefringence_at_long_wavelengths": 0.001, "birefringence_at_589_nm": 0.002, "abbe_number": 21, "onset_of_direct_absorption_at_1_per_μm_eV": 3.49, "onset_above_band_gap_eV": 0.73, "onset_of_direct_absorption_at_10_per_μm_eV": 3.94, "direct_absorption_at_589_nm_per_μm": 0, "efficiency_of_an_ideal_solar_cell_0.5_μm_thick_by_direct_absorption_percent": 1.8}, "structure": {"cell": {"a": 5.886, "c": 6.731}, "sites": [["Ba", "3a", 0.346, 0, "1/3"], ["Co", "3b", 0.4151, 0, "5/6"], ["O", "6c", 0.1259, 0.7, 0.9589]], "relaxed_in": "r²SCAN+U (U = 2.3 eV on Co)", "starting_structure": "a calculated one from the Materials Project"}, "ground_state": {"method": "r²SCAN+U", "program": "dft", "energy_above_hull_meV_per_atom": 0, "magnetic_order": "antiferromagnetic"}, "notes_on_the_results": {"notes": ["Every transition is moved up by 0.85 eV, which makes the least direct gap 2.76 eV, as in HSE06. That is also its band gap.", "The transition across r²SCAN+U's least direct gap is forbidden or nearly so: its Kane energy 2|p|²/m is under 0.01 eV. The first transition at that point whose mean Kane energy is 1 eV or more lies 1.69 eV higher.", "Direct absorption that is under 1 per μm, but can still matter in a thick piece, begins at the least direct gap of 2.76 eV.", "Some polarisation reaches 1 per μm at 3.42 eV, and at 3.63 eV all of them do, a spread of 0.20 eV. By axis, it is first reached at 3.42 eV across c and 3.63 eV along c.", "Up to 10 eV, the mean ε₂, smoothed, has peaks of 2.9 at 6.1 eV and 4.1 at 9.4 eV.", "Sunlight (AM1.5G) offers 3.5 mA/cm² above the band gap of 2.76 eV, of which a film 500 nm thick on a mirror, with no reflection at its front, absorbs 0.8. With only the radiative loss of a perfect absorber with that gap, a film's efficiency would be 1.8%."]}, "run_times": {"this_property": ["HSE06 single point (24 atoms, 36 k-points, spin-polarised): 6.2 min on 16 vCPUs (Intel Xeon).", "r²SCAN+U single point with independent-particle optics, 2 runs (24 atoms, 144 k-points, spin-polarised): 36 s (1 k-point for the optics, 97 empty bands) and 33 min (142 empty bands) on 16 vCPUs (AMD EPYC).", "Together these used 11 vCPU-hours."]}}